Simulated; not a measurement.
{"film": "amorphous As₂Se₃", "gas": "HCl", "bond": "As–As", "reaction": "As–As + HCl → As–Cl + H–As", "method": "Plane-wave PAW DFT in VASP 6.6.1, at Γ, in fixed periodic cells with one molecule and no spin. The learned potential PET-MAD, with D3(BJ), proposed paths from each bond's roomiest sides, chose the bonds that DFT repeats, and chose the optimiser's steps. r²SCAN+rVV10 converged every minimum and saddle on its own forces at 400 eV, and relaxed down both sides of each saddle. Vibrations, and the energies that an outcome or a doubt quotes, are also at those settings. The other energies are single points at those structures, at 600 eV and with harder PAW datasets for most non-metals, in r²SCAN+rVV10, r²SCAN, rev-vdW-DF2 and PBE0-D3(BJ), of which the last three may prefer other structures. The top and the products were also tried as a triplet and with opposed spins, in r²SCAN+rVV10.", "cells": "The film is modelled by 6 periodic cells, with no surface, which were chosen from 10 for a low energy and a wide gap. First a learned NEP potential quenched them from the melt at a median of about 0.5 K/ps under 0.3 GPa, and the learned PET-MAD-S 1.6 annealed those. r²SCAN, in an earlier build of our DFT code, then aged each by keeping whichever of over 100 local disturbances lowered it, and r²SCAN+rVV10 relaxed it to zero stress. This record uses 5 of them, with their atoms relaxed again in VASP.", "atoms_in_a_cell": {"As": 42, "Se": 63}, "check_against_measurements": "These reactions missed our check against the literature, which is thin, and covers only H₂O and H₂ at Si–O, Ge–O, Si–Si and Si–N. With zero-point energies, r²SCAN+rVV10's lowest energies of reaction were 0.5 to 1.6 eV under four measured enthalpies, in silica, a sodium silicate and amorphous silicon, with one sign right. That mean error of 1.1 eV, or 530% of their size, misses both our first mark of 35% and the looser 0.3 eV that replaced it. Looking afterwards, we found each measured value between our lowest and typical ones, so these quickly made cells' most strained bonds are probably weaker than those that such measurements see. Only two of three measured orders were right, as H₂ came out harder to free from silicon than from its nitride. Two barriers met their mark of 25% on average, which says little: H₂'s release from silicon was 36% too high, and SiO₂'s typical barrier for H₂O matched a value that a model only extrapolates from the growth of cracks.", "known_errors": "In 14 such reactions of small molecules, all four functionals put the top too low against CCSD(T), by 0.16 to 0.23 eV on average (12 to 18%). So their agreement doesn't bound the error, and a rate may be 10³ to 10⁴ times too high at 25 °C, though tunnelling would raise the true one. Their energies of reaction were 0.03 to 0.05 eV off (4 to 8%). At 26 bonds in films, none of them a sulphide or selenide, our second DFT code agreed in r²SCAN+rVV10 to about 0.01 eV (1 to 2%). So did a 2×2×2 mesh, but for In₂O₃ and silicon's Si–Si, where it was 0.05 to 0.08 eV higher (3 to 13%). The search can miss the molecule's lowest pose near a bond, which leaves a barrier too low. The rest is by the learned potential. In a cell twice as wide, tops moved by 0.05 eV on average (3%) and products by 0.08 eV (13%), mostly down. The choice of random bonds leaves a typical value unsure by about 0.2 eV (11% of a top, and 27% of an energy of reaction), and a lowest value depends on these cells' few most strained bonds. In eight cases of silicon's compounds with no metal, a search with twice the effort moved no lowest or median top or energy of reaction by over 0.07 eV (7% of their mean size).", "definitions": "The molecule H–Y splits across one of the film's bonds M–X, to give M–Y and X–H. Here M is As, X is As, and Y is the molecule's Cl. Energies over the free gas include the strain of making room in a cell of fixed volume, which a surface would spare, and which can outweigh the bonds' own energies in a dense film or for a large molecule. The molecule reacts alone, inside the film. A second molecule, a surface, a charge or a radical can lower the barrier greatly. Other reactions, as where H goes to an atom that isn't bonded to M, weren't searched, and may be easier or end lower. These products too may lie lower once they have moved further apart. The top is the path's highest saddle, and the barrier counts from the lowest minimum found before it, which is usually the intact molecule near the bond or bound to M. Its way through the film to that minimum isn't included, and may be the slower step. The potential also proposed other forms of the molecule and of the products near the path's two ends, and the ways between those and the path weren't followed. The energy of reaction is that of the products' lowest form found. Where the film relaxed lower once the gas was taken away, energies count from that. Rates are for one bond, by harmonic transition-state theory, with no tunnelling or back reaction. Only the molecule, M, X and X's own H vibrate, none more softly than 60 cm⁻¹. A prefactor goes with the barrier as given, and so holds the zero-point term. The rate at 1 bar is the rate once there times the chance that a molecule is there, in equilibrium with an ideal gas, and free energies have each gas at 1 bar. The film needn't last at these temperatures.", "search": "The cells have 36 such bonds, counting each from both ends. The potential searched 32 at random, and 4 more whose tops or products were their cell's lowest in a quicker look at the rest. At the random ones it found a saddle at 20, products that didn't last at 5, no path at 3, other bonds reacting too or instead at 3 and the molecule splitting at another bond first at 1. Those counts aren't DFT's.", "summary_eV": {"the lowest top over the free gas": {"r²SCAN+rVV10": 0.54, "r²SCAN": 0.83, "rev-vdW-DF2": 0.4, "PBE0-D3(BJ)": 0.56, "note": "The path's stretches weren't all joined by saddles' own descents, so it may have a further hump."}, "the barrier at the bond with the lowest top": {"r²SCAN+rVV10": 0.99, "r²SCAN": 1.0, "rev-vdW-DF2": 0.88, "PBE0-D3(BJ)": 1.11, "note": "The path's stretches weren't all joined by saddles' own descents, so it may have a further hump."}, "the lowest energy of reaction": {"r²SCAN+rVV10": -0.1, "r²SCAN": 0.19, "rev-vdW-DF2": -0.16, "PBE0-D3(BJ)": -0.21}, "a typical top over the free gas": {"r²SCAN+rVV10": 1.23, "r²SCAN": 1.52, "rev-vdW-DF2": 0.97, "PBE0-D3(BJ)": 1.33, "note": "It's over 3 bonds. The potential found a path of this reaction's own at only 20 of 32 random bonds. M and X stay bonded at 1 of them."}, "a typical barrier": {"r²SCAN+rVV10": 1.32, "r²SCAN": 1.33, "rev-vdW-DF2": 1.1, "PBE0-D3(BJ)": 1.53, "note": "It's over 3 bonds. The potential found a path of this reaction's own at only 20 of 32 random bonds. M and X stay bonded at 1 of them."}, "a typical energy of reaction": {"r²SCAN+rVV10": 0.28, "r²SCAN": 0.56, "rev-vdW-DF2": 0.22, "PBE0-D3(BJ)": 0.24, "note": "It's over 3 bonds. The potential found a path of this reaction's own at only 20 of 32 random bonds. M and X stay bonded at 1 of them."}}, "methods_agree_on": {"the sign of the lowest energy of reaction": false, "the sign of a typical energy of reaction": true, "the order of the bonds' tops": true, "the order of their energies of reaction": true}, "bonds": [{"cell": 1, "atoms_M_and_X": [11, 18], "chosen_for": "low products", "outcome": "The path has one saddle. The products' lowest form is 0.13 eV under the path's own end.", "over_the_free_gas_and_the_bare_film_eV": {"before the top": {"r²SCAN+rVV10": 0.03, "r²SCAN": 0.31, "rev-vdW-DF2": 0.01, "PBE0-D3(BJ)": -0.07}, "top": {"r²SCAN+rVV10": 1.41, "r²SCAN": 1.71, "rev-vdW-DF2": 1.12, "PBE0-D3(BJ)": 1.46}, "products": {"r²SCAN+rVV10": -0.1, "r²SCAN": 0.19, "rev-vdW-DF2": -0.16, "PBE0-D3(BJ)": -0.21}}, "barrier_eV": {"r²SCAN+rVV10": 1.38, "r²SCAN": 1.4, "rev-vdW-DF2": 1.1, "PBE0-D3(BJ)": 1.53}, "r²SCAN+rVV10": {"zero-point_energies_to_add_eV": {"before the top": 0.03, "top": -0.07, "products": 0.05}, "top's_imaginary_wavenumber_with_the_rest_of_the_film_held_per_cm": 897, "bare_film": {"M's_neighbours_Å": "Se 2.42, Se 2.42, As 2.53", "X's_neighbours_Å": "Se 2.38, As 2.53, As 2.55", "angles_at_X_from_M_degrees": [85, 95], "distances_Å": {"M–X": 2.53}, "Bader_charges": {"M": 0.35, "X": 0.22}, "gap_at_Γ_eV": {"r²SCAN+rVV10": 1.53, "PBE0-D3(BJ)": 2.72}}, "before the top": {"distances_Å": {"M–X": 2.52, "M–Y": 3.33, "Y–H": 1.34, "X–H": 4.89}, "Bader_charges": {"M": 0.38, "X": 0.21, "Y": -0.41, "H": 0.31}, "Y's_neighbours_Å": "H 1.34", "gap_at_Γ_eV": {"r²SCAN+rVV10": 1.48, "PBE0-D3(BJ)": 2.69}}, "top": {"distances_Å": {"M–X": 3.03, "M–Y": 2.78, "Y–H": 1.7, "X–H": 1.83}, "Bader_charges": {"M": 0.62, "X": 0.2, "Y": -0.55, "H": 0.1}, "gap_at_Γ_eV": {"r²SCAN+rVV10": 1.06, "PBE0-D3(BJ)": 2.21}}, "products": {"distances_Å": {"M–X": 4.23, "M–Y": 2.23, "Y–H": 5.0, "X–H": 1.54}, "Bader_charges": {"M": 0.78, "X": 0.44, "Y": -0.5, "H": -0.21}, "Y's_neighbours_Å": "As 2.23", "gap_at_Γ_eV": {"r²SCAN+rVV10": 1.5, "PBE0-D3(BJ)": 2.69}}, "atoms_about_M_at_the_top_Å": "As(M) 0.00 0.00 0.00; H(H) -0.22 -0.04 2.15; Se -1.12 1.73 -1.18; Se 2.04 1.24 0.41; Cl(Y) 0.64 -1.50 2.26; As(X) -1.06 1.57 2.37; As 0.92 3.01 1.65; Se -0.55 1.21 4.66", "rates": {"25 °C": {"log10_prefactor_per_s": 14.5, "log10_rate_once_there_per_s": -8.9, "log10_rate_at_1_bar_per_s": -16.9, "its_range_over_the_methods": [-22.1, -11.9], "free_energy_of_reaction_eV": 0.37}, "400 °C": {"log10_prefactor_per_s": 13.8, "log10_rate_once_there_per_s": 3.5, "log10_rate_at_1_bar_per_s": -4.2, "its_range_over_the_methods": [-6.4, -2.0], "free_energy_of_reaction_eV": 0.92}, "900 °C": {"log10_prefactor_per_s": 13.7, "log10_rate_once_there_per_s": 7.7, "log10_rate_at_1_bar_per_s": 0.4, "its_range_over_the_methods": [-0.9, 1.7], "free_energy_of_reaction_eV": 1.62}}}}, {"cell": 1, "atoms_M_and_X": [12, 18], "chosen_for": "a low top", "outcome": "The path has 2 saddles.", "over_the_free_gas_and_the_bare_film_eV": {"before the top": {"r²SCAN+rVV10": -0.46, "r²SCAN": -0.17, "rev-vdW-DF2": -0.49, "PBE0-D3(BJ)": -0.55}, "top": {"r²SCAN+rVV10": 0.54, "r²SCAN": 0.83, "rev-vdW-DF2": 0.4, "PBE0-D3(BJ)": 0.56}, "products": {"r²SCAN+rVV10": 0.03, "r²SCAN": 0.31, "rev-vdW-DF2": 0.03, "PBE0-D3(BJ)": -0.05}}, "barrier_eV": {"r²SCAN+rVV10": 0.99, "r²SCAN": 1.0, "rev-vdW-DF2": 0.88, "PBE0-D3(BJ)": 1.11}, "r²SCAN+rVV10": {"zero-point_energies_to_add_eV": {"before the top": 0.03, "top": 0.03, "products": 0.05}, "top's_imaginary_wavenumber_with_the_rest_of_the_film_held_per_cm": 86, "each_step's_start,_saddle_and_end_over_the_path's_start,_at_the_search's_settings,_eV": [[0.0, 0.99, 0.63], [0.84, 1.0, 0.49]], "bare_film": {"M's_neighbours_Å": "Se 2.39, Se 2.44, As 2.55", "X's_neighbours_Å": "Se 2.38, As 2.53, As 2.55", "angles_at_X_from_M_degrees": [85, 101], "distances_Å": {"M–X": 2.55}, "Bader_charges": {"M": 0.32, "X": 0.22}, "gap_at_Γ_eV": {"r²SCAN+rVV10": 1.53, "PBE0-D3(BJ)": 2.72}}, "before the top": {"distances_Å": {"M–X": 2.51, "M–Y": 3.44, "Y–H": 1.34, "X–H": 3.74}, "Bader_charges": {"M": 0.36, "X": 0.23, "Y": -0.43, "H": 0.33}, "Y's_neighbours_Å": "H 1.34", "gap_at_Γ_eV": {"r²SCAN+rVV10": 1.44, "PBE0-D3(BJ)": 2.63}}, "top": {"distances_Å": {"M–X": 2.9, "M–Y": 2.39, "Y–H": 3.62, "X–H": 1.53}, "Bader_charges": {"M": 0.67, "X": 0.46, "Y": -0.53, "H": -0.19}, "gap_at_Γ_eV": {"r²SCAN+rVV10": 1.11, "PBE0-D3(BJ)": 2.3}}, "products": {"distances_Å": {"M–X": 4.05, "M–Y": 2.23, "Y–H": 4.71, "X–H": 1.53}, "Bader_charges": {"M": 0.72, "X": 0.47, "Y": -0.48, "H": -0.21}, "Y's_neighbours_Å": "As 2.23", "gap_at_Γ_eV": {"r²SCAN+rVV10": 1.52, "PBE0-D3(BJ)": 2.72}}, "atoms_about_M_at_the_top_Å": "As(M) 0.00 0.00 0.00; Cl(Y) -1.59 1.46 -1.03; Se 0.65 -0.07 2.38; Se -0.20 -2.36 -0.82; As(X) -2.60 -0.90 0.92; As -2.54 -2.82 -0.63; H(H) -4.05 -0.41 0.83; Se -2.56 -1.94 3.03", "rates": {"25 °C": {"log10_prefactor_per_s": 12.4, "log10_rate_once_there_per_s": -4.4, "log10_rate_at_1_bar_per_s": -4.6, "its_range_over_the_methods": [-9.0, -2.6], "free_energy_of_reaction_eV": 0.5}, "400 °C": {"log10_prefactor_per_s": 12.4, "log10_rate_once_there_per_s": 4.9, "log10_rate_at_1_bar_per_s": 1.3, "its_range_over_the_methods": [-0.9, 2.3], "free_energy_of_reaction_eV": 1.04}, "900 °C": {"log10_prefactor_per_s": 12.3, "log10_rate_once_there_per_s": 8.1, "log10_rate_at_1_bar_per_s": 3.2, "its_range_over_the_methods": [2.0, 3.8], "free_energy_of_reaction_eV": 1.74}}}, "doubts": ["Some of these results are doubtful; see the notes after them."], "notes_on_the_results": {"doubts": ["The path's stretches weren't all joined by saddles' own descents, so it may have a further hump."]}}, {"cell": 1, "atoms_M_and_X": [15, 19], "chosen_for": "being typical", "outcome": "The path has one saddle. The products' lowest form is 0.33 eV under the path's own end. M and X stay bonded in the products.", "over_the_free_gas_and_the_bare_film_eV": {"before the top": {"r²SCAN+rVV10": -0.2, "r²SCAN": 0.08, "rev-vdW-DF2": -0.21, "PBE0-D3(BJ)": -0.26}, "top": {"r²SCAN+rVV10": 1.14, "r²SCAN": 1.44, "rev-vdW-DF2": 0.97, "PBE0-D3(BJ)": 1.27}, "products": {"r²SCAN+rVV10": 0.36, "r²SCAN": 0.65, "rev-vdW-DF2": 0.33, "PBE0-D3(BJ)": 0.34}}, "barrier_eV": {"r²SCAN+rVV10": 1.35, "r²SCAN": 1.36, "rev-vdW-DF2": 1.18, "PBE0-D3(BJ)": 1.52}, "r²SCAN+rVV10": {"zero-point_energies_to_add_eV": {"before the top": 0.03, "top": -0.06, "products": 0.06}, "top's_imaginary_wavenumber_with_the_rest_of_the_film_held_per_cm": 843, "bare_film": {"M's_neighbours_Å": "Se 2.40, Se 2.45, As 2.48", "X's_neighbours_Å": "Se 2.37, Se 2.42, As 2.48", "angles_at_X_from_M_degrees": [97, 102], "distances_Å": {"M–X": 2.48}, "Bader_charges": {"M": 0.33, "X": 0.36}, "gap_at_Γ_eV": {"r²SCAN+rVV10": 1.53, "PBE0-D3(BJ)": 2.72}}, "before the top": {"distances_Å": {"M–X": 2.5, "M–Y": 3.22, "Y–H": 1.36, "X–H": 3.13}, "Bader_charges": {"M": 0.36, "X": 0.36, "Y": -0.44, "H": 0.32}, "Y's_neighbours_Å": "H 1.36", "gap_at_Γ_eV": {"r²SCAN+rVV10": 1.51, "PBE0-D3(BJ)": 2.71}}, "top": {"distances_Å": {"M–X": 2.98, "M–Y": 2.99, "Y–H": 1.88, "X–H": 1.87}, "Bader_charges": {"M": 0.5, "X": 0.43, "Y": -0.6, "H": 0.0}, "gap_at_Γ_eV": {"r²SCAN+rVV10": 1.12, "PBE0-D3(BJ)": 2.25}}, "products": {"distances_Å": {"M–X": 2.52, "M–Y": 2.38, "Y–H": 4.24, "X–H": 1.52}, "Bader_charges": {"M": 0.62, "X": 0.59, "Y": -0.56, "H": -0.18}, "Y's_neighbours_Å": "As 2.38", "gap_at_Γ_eV": {"r²SCAN+rVV10": 1.33, "PBE0-D3(BJ)": 2.52}}, "atoms_about_M_at_the_top_Å": "As(M) 0.00 0.00 0.00; H(H) 1.40 0.28 -1.19; Se -1.50 1.78 0.46; Se 1.59 0.27 1.78; As(X) 1.56 2.13 -1.38; Cl(Y) 2.53 -1.22 -1.01; Se -0.10 2.77 -2.94; Se 3.34 1.73 -2.87", "rates": {"25 °C": {"log10_prefactor_per_s": 14.4, "log10_rate_once_there_per_s": -8.4, "log10_rate_at_1_bar_per_s": -12.5, "its_range_over_the_methods": [-17.6, -9.5], "free_energy_of_reaction_eV": 0.84}, "400 °C": {"log10_prefactor_per_s": 13.7, "log10_rate_once_there_per_s": 3.7, "log10_rate_at_1_bar_per_s": -2.2, "its_range_over_the_methods": [-4.5, -0.9], "free_energy_of_reaction_eV": 1.41}, "900 °C": {"log10_prefactor_per_s": 13.6, "log10_rate_once_there_per_s": 7.8, "log10_rate_at_1_bar_per_s": 1.5, "its_range_over_the_methods": [0.2, 2.3], "free_energy_of_reaction_eV": 2.13}}}}, {"cell": 2, "atoms_M_and_X": [16, 23], "chosen_for": "a low top and low products", "no_result": "r²SCAN+rVV10 gave no result here. The search hadn't ended after 142 DFT calculations."}, {"cell": 2, "atoms_M_and_X": [42, 24], "chosen_for": "a low top", "no_result": "r²SCAN+rVV10 gave no result here. The search hadn't ended after 163 DFT calculations."}, {"cell": 4, "atoms_M_and_X": [18, 26], "chosen_for": "being typical", "outcome": "The path has 2 saddles. The barrier counts from another minimum of the molecule's, which lies 0.32 eV under the path's start. The products' lowest form is 0.33 eV under the path's own end.", "over_the_free_gas_and_the_bare_film_eV": {"before the top": {"r²SCAN+rVV10": 0.2, "r²SCAN": 0.48, "rev-vdW-DF2": 0.15, "PBE0-D3(BJ)": 0.03}, "top": {"r²SCAN+rVV10": 1.07, "r²SCAN": 1.36, "rev-vdW-DF2": 0.81, "PBE0-D3(BJ)": 1.06}, "products": {"r²SCAN+rVV10": 0.36, "r²SCAN": 0.65, "rev-vdW-DF2": 0.23, "PBE0-D3(BJ)": 0.27}}, "barrier_eV": {"r²SCAN+rVV10": 0.87, "r²SCAN": 0.88, "rev-vdW-DF2": 0.66, "PBE0-D3(BJ)": 1.03}, "r²SCAN+rVV10": {"zero-point_energies_to_add_eV": {"before the top": 0.03, "top": 0.03, "products": 0.05}, "top's_imaginary_wavenumber_with_the_rest_of_the_film_held_per_cm": 45, "each_step's_start,_saddle_and_end_over_the_path's_start,_at_the_search's_settings,_eV": [[0.0, 0.37, 0.01], [0.01, 0.55, 0.16]], "bare_film": {"M's_neighbours_Å": "Se 2.43, Se 2.45, As 2.50", "X's_neighbours_Å": "Se 2.40, Se 2.40, As 2.50", "angles_at_X_from_M_degrees": [89, 101], "distances_Å": {"M–X": 2.5}, "Bader_charges": {"M": 0.32, "X": 0.38}, "gap_at_Γ_eV": {"r²SCAN+rVV10": 1.32, "PBE0-D3(BJ)": 2.53}}, "before the top": {"distances_Å": {"M–X": 2.49, "M–Y": 3.7, "Y–H": 1.36, "X–H": 5.02}, "Bader_charges": {"M": 0.3, "X": 0.37, "Y": -0.43, "H": 0.32}, "Y's_neighbours_Å": "H 1.36", "gap_at_Γ_eV": {"r²SCAN+rVV10": 1.27, "PBE0-D3(BJ)": 2.47}}, "top": {"distances_Å": {"M–X": 2.99, "M–Y": 2.38, "Y–H": 2.96, "X–H": 1.54}, "Bader_charges": {"M": 0.66, "X": 0.53, "Y": -0.54, "H": -0.13}, "gap_at_Γ_eV": {"r²SCAN+rVV10": 1.22, "PBE0-D3(BJ)": 2.33}}, "products": {"distances_Å": {"M–X": 4.64, "M–Y": 2.2, "Y–H": 2.6, "X–H": 1.54}, "Bader_charges": {"M": 0.76, "X": 0.62, "Y": -0.48, "H": -0.22}, "Y's_neighbours_Å": "As 2.20", "gap_at_Γ_eV": {"r²SCAN+rVV10": 1.31, "PBE0-D3(BJ)": 2.5}}, "atoms_about_M_at_the_top_Å": "As(M) 0.00 0.00 0.00; Cl(Y) 1.91 -1.40 -0.11; Se -1.34 -1.11 -1.64; Se -1.77 0.13 1.77; As(X) -0.60 -2.55 1.45; H(H) 0.47 -3.64 1.19; Se -2.52 -3.74 0.74; Se -0.53 -2.50 3.80; Se 2.13 -4.82 2.35", "rates": {"25 °C": {"log10_prefactor_per_s": 12.4, "log10_rate_once_there_per_s": -2.4, "log10_rate_at_1_bar_per_s": -13.3, "its_range_over_the_methods": [-18.2, -8.9], "free_energy_of_reaction_eV": 0.82}, "400 °C": {"log10_prefactor_per_s": 12.4, "log10_rate_once_there_per_s": 5.9, "log10_rate_at_1_bar_per_s": -3.1, "its_range_over_the_methods": [-5.2, -1.1], "free_energy_of_reaction_eV": 1.37}, "900 °C": {"log10_prefactor_per_s": 12.4, "log10_rate_once_there_per_s": 8.7, "log10_rate_at_1_bar_per_s": 0.6, "its_range_over_the_methods": [-0.7, 1.7], "free_energy_of_reaction_eV": 2.06}}}}, {"cell": 5, "atoms_M_and_X": [25, 31], "chosen_for": "being typical", "outcome": "The path has 4 saddles. The barrier counts from another minimum of the molecule's, which lies 0.34 eV under the path's start. With the rest of the film held, the reacting atoms have no unstable vibration at the top, so their softest stands in for it, and any rate is rougher.", "over_the_free_gas_and_the_bare_film_eV": {"before the top": {"r²SCAN+rVV10": -0.26, "r²SCAN": 0.02, "rev-vdW-DF2": -0.33, "PBE0-D3(BJ)": -0.38}, "top": {"r²SCAN+rVV10": 1.48, "r²SCAN": 1.75, "rev-vdW-DF2": 1.12, "PBE0-D3(BJ)": 1.66}, "products": {"r²SCAN+rVV10": 0.13, "r²SCAN": 0.38, "rev-vdW-DF2": 0.1, "PBE0-D3(BJ)": 0.11}}, "barrier_eV": {"r²SCAN+rVV10": 1.74, "r²SCAN": 1.73, "rev-vdW-DF2": 1.45, "PBE0-D3(BJ)": 2.04}, "r²SCAN+rVV10": {"zero-point_energies_to_add_eV": {"before the top": 0.03, "top": -0.01, "products": 0.06}, "each_step's_start,_saddle_and_end_over_the_path's_start,_at_the_search's_settings,_eV": [[0.0, 0.84, 0.39], [0.39, 1.4, 0.96], [0.96, 0.98, 0.46], [0.47, 0.53, 0.04]], "bare_film": {"M's_neighbours_Å": "Se 2.39, Se 2.42, As 2.52", "X's_neighbours_Å": "Se 2.39, Se 2.42, As 2.52", "angles_at_X_from_M_degrees": [93, 106], "distances_Å": {"M–X": 2.52}, "Bader_charges": {"M": 0.33, "X": 0.3}, "gap_at_Γ_eV": {"r²SCAN+rVV10": 1.4, "PBE0-D3(BJ)": 2.58}}, "before the top": {"distances_Å": {"M–X": 2.52, "M–Y": 6.05, "Y–H": 1.33, "X–H": 5.47}, "Bader_charges": {"M": 0.33, "X": 0.3, "Y": -0.43, "H": 0.32}, "Y's_neighbours_Å": "H 1.33", "gap_at_Γ_eV": {"r²SCAN+rVV10": 1.39, "PBE0-D3(BJ)": 2.56}}, "top": {"distances_Å": {"M–X": 2.5, "M–Y": 2.9, "Y–H": 2.73, "X–H": 1.64}, "Bader_charges": {"M": 0.42, "X": 0.43, "Y": -0.64, "H": -0.13}, "other_bonds_changed": {"made": {"Se–Se": 1}}, "gap_at_Γ_eV": {"r²SCAN+rVV10": 0.75, "PBE0-D3(BJ)": 1.81}}, "products": {"distances_Å": {"M–X": 3.82, "M–Y": 2.34, "Y–H": 2.85, "X–H": 1.52}, "Bader_charges": {"M": 0.69, "X": 0.65, "Y": -0.53, "H": -0.22}, "Y's_neighbours_Å": "As 2.34", "gap_at_Γ_eV": {"r²SCAN+rVV10": 1.44, "PBE0-D3(BJ)": 2.62}}, "atoms_about_M_at_the_top_Å": "As(M) 0.00 0.00 0.00; Se -0.82 -1.02 2.02; Se -2.06 1.29 -0.29; As(X) 1.52 1.79 0.88; Cl(Y) 2.79 -0.65 0.40; H(H) 1.89 1.07 2.31; Se 0.11 3.33 2.19; Se 3.20 1.30 3.54", "rates": {"25 °C": {"log10_prefactor_per_s": 12.9, "log10_rate_once_there_per_s": -16.4, "log10_rate_at_1_bar_per_s": -19.4, "its_range_over_the_methods": [-24.0, -13.4], "free_energy_of_reaction_eV": 0.61}, "400 °C": {"log10_prefactor_per_s": 12.6, "log10_rate_once_there_per_s": -0.4, "log10_rate_at_1_bar_per_s": -5.6, "its_range_over_the_methods": [-7.6, -2.9], "free_energy_of_reaction_eV": 1.16}, "900 °C": {"log10_prefactor_per_s": 12.5, "log10_rate_once_there_per_s": 5.0, "log10_rate_at_1_bar_per_s": -0.7, "its_range_over_the_methods": [-1.9, 0.8], "free_energy_of_reaction_eV": 1.86}}}}], "run_times": ["r²SCAN+rVV10 relaxation of the film alone, in VASP, 5 runs (105 atoms): 511 to 1,523 s each on 16 vCPUs (AMD EPYC, Intel Xeon).", "a search for the reaction's paths with the learned potential PET-MAD and D3(BJ), 5 runs (107 atoms): 2,102 to 4,202 s each on 8 vCPUs (AMD EPYC, Intel Xeon).", "r²SCAN+rVV10 search for the saddle and its two sides, in VASP, with the learned potential PET-MAD choosing the steps, 7 runs (107 atoms): 5,702 to 28,983 s each on 16 vCPUs (AMD EPYC, Intel Xeon).", "r²SCAN+rVV10 relaxation of the products, in VASP, with the learned potential PET-MAD choosing the steps, 7 runs (107 atoms): 408 to 1,737 s each on 16 vCPUs (AMD EPYC, Intel Xeon).", "single points in r²SCAN+rVV10, then rev-vdW-DF2, then r²SCAN, then PBE0-D3(BJ), in VASP, 19 runs (2 to 107 atoms): 176 to 8,563 s each on 16 vCPUs (AMD EPYC, Intel Xeon).", "r²SCAN+rVV10 vibrations of the reacting atoms, by finite differences, in VASP, 20 runs (105 to 107 atoms): 1,217 to 5,140 s each on 16 vCPUs (AMD EPYC, Intel Xeon).", "r²SCAN+rVV10 single points with no spin, opposed spins and as a triplet, in VASP, 10 runs (107 atoms): 753 to 1,954 s each on 16 vCPUs (AMD EPYC, Intel Xeon).", "r²SCAN+rVV10 relaxation of the film once the gas is taken out, in VASP, with the learned potential PET-MAD choosing the steps, 5 runs (105 atoms): 826 to 2,282 s each on 16 vCPUs (AMD EPYC, Intel Xeon).", "r²SCAN+rVV10 relaxation and vibrations of the free gas, in VASP (2 atoms): 303 s on 16 vCPUs (Intel Xeon)."]}